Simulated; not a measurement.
{"step": "Si3H8* + Br* → SiH3SiH2SiH2* + HBr*", "face": "C54-TiSi₂(111)", "about": "Part of a network of reactions for the thermal atomic layer deposition of TiSi2 on itself. The slab was cut from the crystal at rev-vdW-DF2's lattice (a = 4.805, b = 8.267, c = 8.541 Å), and is 6.9 Å thick, with its lowest 42% of atoms held and Si outermost. In rev-vdW-DF2 it had the lowest surface energy of 26 endings of 9 low-index faces that aren't polar, each in its smallest cell, at chemical potentials midway between those of the film's equilibria with its two neighbouring solids. In rev-vdW-DF2's tests of this slab with Cl, CO and an adatom, a finer k-mesh than the energies' moved an energy of adsorption by up to 0.01 eV (1.1%), a wider cell (where the site was the same) by 0.006 eV (0.5%), and more held layers by 0.04 eV (3.5%), where the percentages are of those energies' mean size. The film is taken to be this form of the crystal, though it may grow in another, or be amorphous.", "method": "Plane-wave PAW DFT in our DFT code. rev-vdW-DF2 made the structures and vibrations, from starts that learned potentials proposed, and r²SCAN+rVV10, optB88-vdW and RPBE are single points on those structures. optB88-vdW is close kin to rev-vdW-DF2, so their agreement shows little, and RPBE has no dispersion, so it binds large fragments too weakly. A star marks what is adsorbed. Each fragment is alone in its cell on a clean face, where a film that grows is crowded and rough. Energies are electronic, with no zero-point energy unless they say so. The slab is Ti24Si48, with its lowest 30 atoms held, in a cell of 1.36 nm² by 25 Å, with a dipole correction. Its k-mesh is 2×2 shifted for structures and 3×3 for energies, which are extrapolated from a Gaussian smearing of 0.2 eV. Each energy had a search for lower electronic states. rev-vdW-DF2's also tested for a magnet, and the other methods have spin only where it found one. Wavenumbers are with the slab held still, so by the reduced mass the stretch of a bond to one of its atoms is too low, by up to about half where that atom is much the lighter. Reactants and products are each at their lowest found, and apart, from runs that aren't among those timed here. For a metal complex that any cycle doses, a whole silane, H2, O2, O3 and N2O, that is only among the forms in which it lands from the gas. Atoms count as bonded within 1.22 times the sum of their covalent radii plus 0.1 Å, and hollows of different stacking aren't told apart.", "search": "The learned potential PET-MAD began 18 scans and 40 guesses with the bonds half made, and refined the lowest, which it also tried at 24 other places. Another learned potential climbed from 32 copies of the lowest tops. DFT tried 4 of the lowest paths, and a lower one may exist. Moves between sites and conformers are taken to be faster than the step. One calculator jumped between all these structures, which is the likely cause of any warning on its trajectory's energy.", "known_errors": ["Against 15 barriers of small molecules on Ru, Rh, Ir and NiAl, derived from measurements (three are those of functionals that match molecular beams, one of them RPBE), the mean absolute error was 0.41 eV (46% of the mean size) in rev-vdW-DF2, 0.50 (55%) in r²SCAN+rVV10, 0.35 (39%) in optB88-vdW and 0.16 (18%) in RPBE. On average rev-vdW-DF2 put the 7 from the gas 0.56 eV (77%) too low, the 5 splittings on the surface 0.29 eV (31%) too low and the 3 recombinations 0.28 eV (22%) too high. In rev-vdW-DF2, 29 differences between them of over 0.2 eV (0.87 on average) were 58% off, and 86% had the right sign. So rev-vdW-DF2 missed our pass mark (0.2 eV and 25%, with differences under 50% off and 85% right in sign). RPBE met it. Trends between faces are barely tested. No measured case had a halogen, a precursor or a large ligand, or was on Mo or a silicide.", "A random 162 steps were searched again on PET-MAD alone, about three times as hard and from another seed. In rev-vdW-DF2 its top was over 0.1 eV lower (about 14% of a typical barrier) in 24, and that much higher in 11. Only 10 of the lower ones were converged saddles that lead to the products, and those were at most 0.5 eV lower.", "As a test of the program alone, VASP made r²SCAN+rVV10 single points on the same structures for 1099 steps of smaller fragments without spin. Its barriers differed from our DFT code's by a mean 0.004 eV (0.6% of their mean size), and by at most 0.03."], "outcome": "The top is a saddle that was converged on DFT's forces, with a negative curvature along its mode. DFT relaxations from its two sides gave the structures before and after it. Those could stop at 0.05 eV/Å, so either may be a shelf and no true minimum.", "top_above_the_reactants_eV": {"rev-vdW-DF2": 1.13, "r²SCAN+rVV10": 1.29, "optB88-vdW": 1.16, "RPBE": 1.08, "range": "0.21 eV, 18% of their mean size (0.16 eV without RPBE)"}, "reaction_energy_eV": {"rev-vdW-DF2": 0.77, "r²SCAN+rVV10": 0.8, "optB88-vdW": 0.83, "RPBE": 0.66, "range": "0.17 eV, 22% of their mean size (0.06 eV without RPBE)", "signs": "agree"}, "rates": {"about": "By transition-state theory, at kT/h over the highest in free energy of the top and the two sides, with no tunnelling, diffusion or count of equivalent paths. Where two fragments meet, a constant is per site, and is to be multiplied by both coverages. The adsorbate's atoms vibrate harmonically on a rigid slab, with imaginary modes and those under 50 cm⁻¹ raised to that, which understates the entropy of what is loosely bound.", "°C": [200, 300, 400], "forward": {"rev-vdW-DF2_zero_point_change_to_the_top_eV": -0.07, "rev-vdW-DF2_prefactor_over_the_top_at_300_°C_per_s": "1.0e+13", "log10_rate_constant_per_s": {"rev-vdW-DF2": [1.7, 3.7, 5.1], "r²SCAN+rVV10": [0.0, 2.3, 4.0], "optB88-vdW": [1.4, 3.5, 4.9], "RPBE": [2.2, 4.2, 5.5], "range": [2.2, 1.9, 1.5], "range_without_RPBE": [1.7, 1.4, 1.1]}}, "backward": {"rev-vdW-DF2_zero_point_change_to_the_top_eV": -0.03, "rev-vdW-DF2_prefactor_over_the_top_at_300_°C_per_s": "6.6e+12", "log10_rate_constant_per_s": {"rev-vdW-DF2": [9.2, 9.9, 10.3], "r²SCAN+rVV10": [7.9, 8.7, 9.4], "optB88-vdW": [9.5, 10.1, 10.5], "RPBE": [8.6, 9.4, 9.9], "range": [1.6, 1.4, 1.1], "range_without_RPBE": [1.6, 1.4, 1.1]}}}, "in_rev-vdW-DF2": {"apart": {"Si3H8*": "Si to 1 Si and 1 Ti; H to 1 Si and 1 Ti; H to 1 Ti", "Br*": "Br to 1 Si and 1 Ti", "HBr*": "no bond to the slab", "SiH3SiH2SiH2*": "Si to 1 Si and 1 Ti; Si to 1 Ti; H to 1 Si and 1 Ti"}, "along_the_path": {"before": {"eV_against_the_top_on_the_structures_mesh": -1.08, "parting_Si8–H11_Å": 1.59, "forming_H11–Br12_Å": 3.37, "bonded": "Si to 2 Si and 1 Ti; H to 1 Ti (×2); Si to 1 Si and 1 Ti; Br to 1 Si and 1 Ti"}, "top": {"eV_against_the_top_on_the_structures_mesh": 0.0, "parting_Si8–H11_Å": 1.83, "forming_H11–Br12_Å": 1.72, "bonded": "Si to 2 Si and 1 Ti; H to 1 Ti; Si to 1 Si and 1 Ti"}, "after": {"eV_against_the_top_on_the_structures_mesh": -0.23, "parting_Si8–H11_Å": 3.33, "forming_H11–Br12_Å": 1.46, "bonded": "Si to 2 Si and 1 Ti (×2); H to 1 Ti"}}, "at_the_top": {"bonds_to_the_slab_Å": {"Si5–Si(s)": [2.44, 2.86], "Si5–Ti(s)": [2.73], "H7–Ti(s)": [1.91], "Si8–Si(s)": [2.43], "Si8–Ti(s)": [2.66]}, "own_bonds_Å": {"Si1–H2": 1.49, "Si1–H3": 1.5, "Si1–H4": 1.5, "Si1–Si5": 2.37, "Si5–H6": 1.51, "Si5–H7": 1.62, "Si5–Si8": 2.92, "Si8–H9": 1.5, "Si8–H10": 1.5, "Si8–H11": 1.83, "H11–Br12": 1.72}, "bader_charge_e": -0.56, "bader_charges_e": {"Si1": 2.01, "Si5": 1.0, "Si8": 1.28, "Br12": -0.36}, "work_function_eV": {"clean": 4.68, "with_it": 4.9}, "d_band_centre_of_the_bonded_atoms_when_clean_eV": 1.13, "largest_move_of_a_slab_atom_Å": 0.33, "wavenumbers_cm-1": "564i 28 49 54 62 96 116 126 138 166 202 241 296 411 462 471 487 502 538 553 659 680 717 824 841 901 905 911 1200 1382 2046 2083 2101 2132 2144 2170", "structure_Å": "Si1 0.00 0.00 3.14; H2 0.20 1.47 2.98; H3 1.31 -0.70 3.00; H4 -0.55 -0.26 4.51; Si5 -1.55 -0.93 1.61; H6 -2.57 -1.75 2.35; H7 -0.59 -2.06 0.95; Si8 -3.24 1.45 1.56; H9 -3.87 0.52 2.56; H10 -2.23 2.27 2.30; H11 -4.66 2.61 1.48; Br12 -5.62 3.68 2.41; Ti(s) -0.97 -1.84 -0.90; Si(s) -2.23 0.36 -0.35; Si(s) 0.26 0.45 -0.13; Ti(s) -4.07 1.98 -0.91"}}, "run_times": ["a search for a fragment's poses with the learned potential PET-MAD (83 atoms): 1,193 s on 16 vCPUs (AMD EPYC).", "a search for a step's saddles with the learned potential PET-MAD (84 atoms): 2,093 s on 16 vCPUs (AMD EPYC).", "rev-vdW-DF2 search for a saddle and its ends in our DFT code, with the learned potential PET-MAD choosing the steps, 2 runs (84 atoms): 505 to 649 s each on 16 vCPUs (AMD EPYC).", "rev-vdW-DF2 relaxation of a slab in our DFT code (72 atoms): 25 s on 16 vCPUs (AMD EPYC).", "rev-vdW-DF2 single point on a slab in our DFT code, with a search for lower electronic states, 3 runs (72 to 84 atoms): 14 to 305 s each on 16 vCPUs (AMD EPYC).", "r²SCAN+rVV10 single point on a slab in our DFT code, with a search for lower electronic states, 2 runs (72 to 84 atoms): 85 to 136 s each on 16 vCPUs (AMD EPYC).", "optB88-vdW single point on a slab in our DFT code, with a search for lower electronic states, 2 runs (72 to 84 atoms): 27 to 52 s each on 16 vCPUs (AMD EPYC).", "RPBE single point on a slab in our DFT code, with a search for lower electronic states, 2 runs (72 to 84 atoms): 19 to 45 s each on 16 vCPUs (AMD EPYC).", "searches for saddles and their ends with a learned potential, and not DFT (84 atoms): 30 s on one shared H100.", "rev-vdW-DF2 force constants of an adsorbate by finite differences in our DFT code, 2 runs (84 atoms): 367 to 458 s each on 16 vCPUs (AMD EPYC)."]}